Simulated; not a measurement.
{"formula": "Ba2ThTcO6", "space_group": "Fm-3m", "property": "effective masses", "method": {"name": "r²SCAN without spin–orbit coupling or phonons, as the bare bands' conductivity masses, averaged over each edge's carriers at 300 K", "program": "The DFT code and BoltzTraP2 26.3.1", "known_error": "We have no test on magnets or on the bands of thorium, whose masses depend strongly on the functional."}, "notes": ["The distance to the next band is the least at one k-point, among the states within 0.1 eV of the edge.", "The masses are averaged over magnetic domains.", "The moments are held in their order, which a real crystal may have lost at 300 K. Another order, even of nearly the same energy, can halve or double a heavy mass.", "In reality an actinide's 5f bands are much changed by spin–orbit coupling and by correlation, which are left out, so the figures for any edge that is made of them are only a rough guide.", "The remaining notes are on the crystal's structure and ground state.", "r²SCAN can choose the wrong magnetic order, or give one to a crystal that really has none."], "caution": "Some of these results are doubtful; see the notes after them.", "values": {"electron_mass_mₑ": 0.96, "electron_density_of_states_mass_mₑ": 2.1, "effective_density_of_conduction_states_at_300_K_per_cm3": 7.5e+19, "distance_to_the_next_conduction_band_of_its_spin_eV": 0.49, "hole_mass_mₑ": 1.8, "hole_density_of_states_mass_mₑ": 3.0, "effective_density_of_valence_states_at_300_K_per_cm3": 1.3e+20, "distance_to_the_next_valence_band_of_its_spin_eV": 0.34}, "structure": {"cell": {"a": 8.585}, "sites": [["Ba", "8c", 0.25, 0.25, 0.25], ["Th", "4a", 0, 0, 0], ["Tc", "4b", 0.5, 0.5, 0.5], ["O", "24e", 0.265, 0, 0]], "relaxed_in": "r²SCAN", "starting_structure": "a calculated one from the Alexandria database"}, "ground_state": {"method": "r²SCAN", "program": "dft", "energy_above_hull_meV_per_atom": 55, "magnetic_order": "antiferromagnetic"}, "notes_on_the_results": {"notes": ["The gap of these bands, 1.44 eV, is well under HSE06's, 2.66, so their edges may be other states than the real ones, or have other shapes.", "The magnetic cell is twice as large as the crystal's primitive cell. That folds the bands, so the next band can be the same one, brought from another wavevector.", "The remaining notes are on the crystal's structure and ground state.", "Without a U, the gap in r²SCAN of a compound with moments on an open d shell can be several times too narrow."]}, "run_times": {"this_property": ["r²SCAN single point with band energies, 6 runs (20 atoms, 108 k-points, spin-polarised): from 13 s (bands at 1 k-point) to 53 s (bands at 320 k-points) on 16 vCPUs (Intel Xeon), summing to 3.9 min.", "BoltzTraP2, band interpolation and Boltzmann transport (20 atoms, 8 bands, 369 irreducible k-points): 5 s on 4 vCPUs (AMD EPYC).", "Together these used 62 vCPU-minutes."]}}